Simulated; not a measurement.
{"formula": "KSrVO4", "space_group": "Pnma", "property": "band gap", "method": {"name": "HSE06, without phonons or spin–orbit coupling, but for the values that name the coupling", "program": "dft"}, "notes": ["HSE06's band edges were sought on its k-mesh, at points where the ground state's bands lie at or near their edges, and where its own levels pointed to a narrower gap. So a place that symmetry doesn't fix is usually taken from those bands, and is only rough.", "Coordinates of k are in the reciprocal axes of the conventional cell."], "values": {"band_gap_eV": 5.52, "gap_type": "direct", "valence_top_at": "near k = (0.17, 0, 0)", "conduction_bottom_at": "near k = (0.17, 0, 0)", "least_direct_gap_eV": 5.52, "band_gap_with_spin_orbit_eV": 5.52}, "structure": {"cell": {"a": 7.437, "b": 5.815, "c": 9.974}, "sites": [["K", "4c", 0.1531, 0.25, 0.0782], ["Sr", "4c", -0.0007, 0.25, 0.699], ["V", "4c", 0.2234, 0.25, 0.4168], ["O", "4c", 0.3173, 0.25, 0.5742], ["O", "4c", 0.4977, 0.25, 0.0636], ["O", "8d", 0.213, 0.5076, 0.831]], "relaxed_in": "r²SCAN", "starting_structure": "a measured one from the Crystallography Open Database"}, "ground_state": {"method": "r²SCAN", "program": "dft", "energy_above_hull_meV_per_atom": 0, "band_gap_eV": 4.28, "magnetic_order": "none"}, "notes_on_the_results": {"notes": ["The conduction bands are as low at a point near k = (0.33, 0, 0), to within 0.01 eV.", "Spin–orbit coupling doesn't change the gap in r²SCAN on this structure, and so is taken not to change HSE06's."], "on_the_method": {"known_error": "In our tests on 35 oxides of early transition metals to which it gave over 4 eV, HSE06's gap was always wider than the measured one, mostly an edge of absorption, by 1.0 eV on average."}}, "run_times": {"this_property": ["HSE06 single point with band energies (28 atoms, 18 k-points, bands at 10 k-points): 33 s on 16 vCPUs (AMD EPYC).", "r²SCAN+SOC single point with band energies (28 atoms, 24 k-points, with a search for the band edges over many further k-points): 29 s on 16 vCPUs (AMD EPYC).", "Together these used 17 vCPU-minutes.", "Of these, the runs added for a study of the band edges with spin–orbit coupling (methods run: r²SCAN+SOC) used 7.7 vCPU-minutes.", "A calculation may also rest on runs that weren't added for it."]}}